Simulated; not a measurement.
{"formula": "Tl4OF2", "space_group": "I-42m", "property": "band gap", "method": {"name": "HSE06, without phonons or spin–orbit coupling, but for the values that name the coupling", "program": "dft", "known_error": "In our tests on 150 semiconductors to which it gave 1 to 4 eV, HSE06 missed the measured gap by 0.3 eV on average, and was up to about 1 eV too narrow in ionic ones."}, "notes": ["HSE06's band edges were sought on its k-mesh, at points where the ground state's bands lie at or near their edges, and where its own levels pointed to a narrower gap. So a place that symmetry doesn't fix is usually taken from those bands, and is only rough.", "The change that spin–orbit coupling makes to the gap is from HSE06 made self-consistent with it.", "In our tests on five halides of Tl or Pb, HSE06's gap with the coupling was 0.4 to 1.0 eV narrower than the measured one.", "Coordinates of k are in the reciprocal axes of the conventional cell."], "caution": "The crystal's structure or ground state is in some doubt; see the notes after the results.", "values": {"band_gap_eV": 1.56, "gap_type": "indirect", "valence_top_at": "zone-boundary point k = (0.5, 0, 0.5)", "conduction_bottom_at": "near k = (0, 0, 0.8)", "least_direct_gap_eV": 2.14, "least_direct_gap_at": "near k = (0.06, 0, 0.94)", "band_gap_with_spin_orbit_eV": 1.52, "least_direct_gap_with_spin_orbit_eV": 2.05}, "structure": {"cell": {"a": 6.566, "c": 7.297}, "sites": [["Tl", "8i", 0.2517, 0.2517, 0.4132], ["O", "2a", 0, 0, 0], ["F", "4d", 0, 0.5, 0.25]], "relaxed_in": "r²SCAN+rVV10", "starting_structure": "a calculated one from the Alexandria database"}, "ground_state": {"method": "r²SCAN+rVV10", "program": "dft", "energy_above_hull_meV_per_atom": 106, "band_gap_eV": 1.21, "band_gap_with_spin_orbit_eV": 1.16, "magnetic_order": "none"}, "notes_on_the_results": {"notes": ["The remaining notes are on the crystal's structure and ground state.", "The crystal's relaxation moved far from the starting structure."]}, "run_times": {"this_property": ["HSE06 single point with band energies, 2 runs (7 atoms): 10 s (3×3×3 k-mesh, bands at 3 k-points) and 18 s (5×5×5 k-mesh, bands at 5 k-points) on 16 vCPUs (Intel Xeon).", "HSE06+SOC single point with band energies (7 atoms, 3×3×3 k-mesh, bands at 3 k-points): 54 s on 16 vCPUs (Intel Xeon).", "Together these used 22 vCPU-minutes."]}}